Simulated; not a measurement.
{"formula": "HfGeO4", "space_group": "I4_1/a", "property": "core-level binding energy in X-ray photoemission", "of": {"line": "O 1s"}, "method": {"name": "HSE06 without the valence electrons' spin–orbit coupling, with a core electron taken out of one atom in a supercell of 96 atoms, and the valence electrons relaxed (ΔSCF)", "program": "our DFT code", "known_error": "In our tests without moments, this calculation in HSE06 missed 25 measured lines of B to Ti by 0.45 eV on average, mostly on the low side."}, "notes": ["The hole leaves the supercell charged. Our DFT code adds 0.47 eV for its periodic images, with the electrons' permittivity of 4.2 to 4.4 that it gives in r²SCAN.", "Counted from the valence band's top, an energy tells as much of that top as of the atom's charge, and a spectrum that is counted from the Fermi level would lie higher.", "The energies are the calculation's own, with no measured line to set their scale. In the supercell, our DFT code's search for a lower state of the electrons was off. Satellites, vibrations and surfaces are left out.", "The remaining notes are on the crystal's structure and ground state.", "The gap in r²SCAN is typically 20 to 30% too narrow, by our tests."], "structure": {"origin_choice": 2, "cell": {"a": 4.854, "c": 10.52}, "sites": [["Hf", "4a", 0, 0.25, 0.125], ["Ge", "4b", 0, 0.25, 0.625], ["O", "16f", 0.1725, 0.0183, 0.2933]], "relaxed_in": "r²SCAN", "starting_structure": "a measured one from the Crystallography Open Database"}, "values": {"binding_energy_from_the_valence_band_top_eV": 526.98, "counted_from": "the valence band's top"}, "ground_state": {"method": "r²SCAN", "program": "our DFT code", "energy_above_hull_meV_per_atom": 0, "magnetic_order": "none"}, "notes_on_the_results": {"notes": ["The same calculation in plain r²SCAN gives 528.44 eV. Part of that difference is the core's own, and alike in all of the element's crystals.", "The remaining notes are on the crystal's structure and ground state.", "An estimate puts this formula's other structure higher. It rests on a stored DFT result in VASP's r²SCAN+D4, shifted by a fit to the scale of our DFT code's r²SCAN. Only the shift depends on a structure that a learned potential relaxed."]}, "run_times": {"this_property": ["Our DFT code, HSE06 single point (12 atoms, 72 k-points): 9 s on 16 vCPUs (AMD EPYC).", "Our DFT code, r²SCAN DFPT permittivity and Born charges with their ground state (12 atoms, 75 k-points, 75-point k-mesh for the density and further k-points of its own for the field's response): 6 s on 16 vCPUs (AMD EPYC).", "pydefect, image-charge correction: 2 s on 4 vCPUs (Intel Xeon).", "Our DFT code, HSE06 ΔSCF core-level binding energy from a ground state and a spin-polarised core-hole run (96 atoms, 9 k-points): 88 min on 32 vCPUs (AMD EPYC).", "Our DFT code, r²SCAN single point (12 atoms, 72 k-points): 6 s on 4 vCPUs (AMD EPYC).", "Our DFT code, r²SCAN ΔSCF core-level binding energy from a ground state and a spin-polarised core-hole run (96 atoms, 9 k-points): 3.8 min on 16 vCPUs (AMD EPYC).", "Together these used 48 vCPU-hours."]}}